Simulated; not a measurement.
{"formula": "K5Pr4Si4O16F", "space_group": "I-4", "property": "Bader charges", "method": {"name": "r²SCAN, with Bader's analysis of the density", "program": "our DFT code", "known_error": "In our tests on ten compounds of lanthanides with 4f in the core, our DFT code's charge on the lanthanide was 0.03 to 0.08 e higher than VASP's, and no other element's differed by more."}, "notes": ["A Bader charge is not an oxidation state: in a salt it's usually smaller, and in an alloy it also counts how the atoms share the space.", "Our own script averages the atoms' charges, and gives any maximum of the density on a bond between two like atoms of a non-metal or metalloid to those atoms.", "The remaining notes are on the crystal's structure and ground state.", "Pr is calculated as trivalent, with its 4f electrons held in the core, so their moment and levels are left out. Its PAW file is pslibrary's, regenerated with an added f projector that was set by agreement with VASP.", "Pr's filled 4f level can really lie above the anions' bands, and narrow the gap greatly.", "The gap in r²SCAN is usually too narrow, unless a real 4f level lies inside it."], "structure": {"cell": {"a": 12.409, "c": 5.521}, "sites": [["K", "2a", 0, 0, 0], ["K", "8g", 0.0924, 0.3975, 0.5003], ["Pr", "8g", 0.1177, 0.8156, 0.4827], ["Si", "8g", 0.1042, 0.2453, 0.991], ["O", "8g", 0.0357, 0.2057, 0.7539], ["O", "8g", 0.0507, 0.1973, 0.2389], ["O", "8g", 0.116, 0.3764, 0.0046], ["O", "8g", 0.1997, 0.7737, 0.0538], ["F", "2b", 0, 0, 0.5]], "relaxed_in": "r²SCAN", "starting_structure": "a calculated one from the Materials Project"}, "values": {"mean_charges_e": {"K": 0.84, "Pr": 2.29, "Si": 3.29, "O": -1.6, "F": -0.86}, "mean_basin_volumes_Å3": {"K": 17.5, "Pr": 16.9, "Si": 2.8, "O": 15.3, "F": 13.1}}, "ground_state": {"method": "r²SCAN", "program": "our DFT code", "energy_above_hull_meV_per_atom": 0, "magnetic_order_without_4f_moments": "none"}, "run_times": {"this_property": ["Our DFT code, r²SCAN single point with Bader charges (30 atoms, 81 k-points): 22 s on 16 vCPUs (AMD EPYC)."]}}